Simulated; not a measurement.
{"formula": "LaZnTl", "space_group": "P6_3/mmc", "property": "Bader charges", "method": {"name": "r²SCAN, with Bader's analysis of the density", "program": "our DFT code", "known_error": "In our tests on over 100 crystals, our DFT code's and VASP's mean charges of an element differed by 0.01 e in the median, and by about 0.3 e at most, in perchlorates, where our DFT code's match a calculation with all the electrons."}, "notes": ["A Bader charge is not an oxidation state: in a salt it's usually smaller, and in an alloy it also counts how the atoms share the space.", "Our own script averages the atoms' charges, and gives any maximum of the density on a bond between two like atoms of a non-metal or metalloid to those atoms.", "Electrons between the atoms, as in an electride, count as an atom's unless the density has a maximum there.", "The values leave out spin–orbit coupling.", "The remaining notes are on the crystal's structure and ground state.", "A real form can lie above another if it is made at high pressure or temperature. DFT can also misrank two forms, as r²SCAN puts rutile above anatase, and hcp Co above bcc."], "caution": "The crystal's structure or ground state is in some doubt; see the notes after the results.", "values": {"mean_charges_e": {"La": 1.44, "Zn": -0.29, "Tl": -1.15}, "mean_basin_volumes_Å3": {"La": 24.6, "Zn": 21.1, "Tl": 32.9}}, "structure": {"cell": {"a": 4.763, "c": 8.003}, "sites": [["La", "2a", 0, 0, 0], ["Zn", "2c", "1/3", "2/3", 0.25], ["Tl", "2d", "1/3", "2/3", 0.75]], "relaxed_in": "r²SCAN", "starting_structure": "a calculated one from the Materials Project"}, "ground_state": {"method": "r²SCAN", "program": "our DFT code", "energy_above_hull_meV_per_atom": 45, "magnetic_order": "ferromagnetic", "kind_of_order_is_decided_in_this_method": false}, "notes_on_the_results": {"notes": ["The remaining notes are on the crystal's structure and ground state.", "The crystal lies 45 meV per atom above another structure of this formula, one from OQMD in space group P6_3mc.", "DFT often gives a metal weak moments that the real one lacks, so this one's may not be real."]}, "run_times": {"this_property": ["Our DFT code, r²SCAN single point with Bader charges (6 atoms, 726 k-points, spin-polarised): 85 s on 4 vCPUs (AMD EPYC)."]}}